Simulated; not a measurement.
{"material": "amorphous SiO₂/largely crystalline HfO₂ with an oxide layer of 75% Lu and 25% Zr", "family": "dipole layers between amorphous silica and largely crystalline hafnia", "design": {"dopant": "Lu", "codopant": "Zr", "share": 25}, "added_cations_1e14_per_cm2": {"Lu": 5.44, "Zr": 1.81}, "method": "Learned potentials made this structure. NEP89 quenched the two films, and PET-MAD relaxed them, and then, with every mass set to 25 u, melted the middle of the stack at 5000 K, held it at 3200 K for 4.5 ps, cooled it to 1400 K in 9 ps and then to 100 K, and relaxed it. r²SCAN at 500 eV (PAW, Γ point, dipole correction) then relaxed it for up to 12 steps, towards 0.12 eV/Å. Atoms tagged 0 stayed where the potentials put them, and those tagged 2 moved as one body. The undoped stacks' and crystalline oxides' values were calculated beforehand in the DFT code, with the same PAW files. A threshold shift is the vacuum step of a blank, which is the same stack with a layer of HfO₂, less this stack's.", "check_against_measurements": "This method missed its check: for six elements, differences between mean shifts were 0.32 V off, where 0.25 was allowed and predicting no change gives 0.44. That supports a large change's direction, and not its size. The other quantities are unchecked. No measured shift was compared for Lu. No measured shift was compared for Zr.", "limits": "There is no silicon channel, gate metal or fixed charge, and the layer was put at the interface by hand. The potentials have no explicit long-range electrostatics. PET-MAD's energies favour large dipoles more than r²SCAN's do, so it probably exaggerates differences between layers. The slab's free faces can set its gap. The melt's height is fixed by an assumed volume for each oxide, which the added thickness mostly repeats.", "note": "This is one small glass. Its step scatters from glass to glass by 0.6 to 1.2 V, depending on the layer, so only the mean of many is a prediction. A state's shares are as the DFT code divides it among the atoms, and another division would give other shares.", "zero_of_the_shifts": "The blank only adds HfO₂ to HfO₂, which should shift nothing, yet its vacuum step lies 0.26 ± 0.05 V from that of the stack with no layer, for an unknown cause. So the zero of these shifts is unsure by about that much, and those from the blank were mostly more negative than the measured ones. This layer's mean shift is negative from the blank and positive from the stack with no layer, so the calculation doesn't show which way it moves a threshold.", "threshold_shift_of_all_cells_V": {"mean": -0.255, "standard_error": 0.071, "cells": 127, "mean_from_the_stack_with_no_layer": 0.009}, "r2SCAN": {"vacuum_step_hafnia_less_silica_eV": -0.301, "slab_gap_eV": 3.503, "highest_filled_state_shares": {"Si": 0.0, "O": 0.92, "Hf": 0.02, "Zr": 0.0, "Lu": 0.05}, "lowest_empty_state_shares": {"Si": 0.34, "O": 0.65, "Hf": 0.0, "Zr": 0.0, "Lu": 0.0}, "threshold_shift_V": -1.478, "largest_force_left_eV_per_angstrom": 0.099, "dopants": {"Lu": {"effective_coordination_number": 4.76, "oxygen_bond_angstrom": 2.185, "share_of_its_oxygens_on_Si": 0.36, "share_of_its_oxygens_on_Hf": 0.64}, "Zr": {"effective_coordination_number": 5.71, "oxygen_bond_angstrom": 2.102, "share_of_its_oxygens_on_Si": 0.08, "share_of_its_oxygens_on_Hf": 0.83}}, "Si_O_Si_bridges": 42, "oxygens_on_one_Si": 11, "O_O_bonds": 0}, "structure_from_the_learned_potentials": {"cell_angstrom": [10.5, 10.5, 29.0], "elements": "Si O O Si O O O O O O O O O O Si O O O O Si O Si O Si O O O Si O O Si O Si Si O O O O O Si O O Si Si Si Si Si O O O O O O Si Si O O O Si Si Si Si O O O O O O Si Si O O O O O Hf O O Hf Hf O O O Hf Hf O Hf O Hf O O Hf O O O O O O O O O O Hf Hf O Hf O Hf Hf Hf O O Hf O O O O O O O O Hf O O O O O O Hf O O Hf O Hf Hf O Hf O Hf Hf Hf O O O O Zr O Lu O Lu O Lu O O Lu O Lu O Zr O O O Lu O O", "tags": "011000001100101101111111010100100110011011101011111001101100001100000110122221121212221222111222221221211121111121112211121121211222111122212122111111111111111111111", "positions_angstrom": [[5.218, 5.362, 7.882], [1.376, 5.98, 11.482], [9.939, 3.303, 9.186], [4.324, 3.213, 5.993], [1.137, 1.319, 5.809], [6.629, 0.207, 6.011], [0.399, 10.289, 7.963], [4.559, 6.758, 7.323], [4.961, 2.522, 10.722], [2.993, 1.881, 12.355], [2.836, 3.386, 5.351], [2.194, 7.564, 6.539], [0.812, 8.089, 9.822], [7.838, 1.337, 8.129], [1.319, 3.425, 9.084], [9.593, 6.068, 10.118], [4.456, 1.588, 6.122], [9.134, 9.329, 9.726], [6.328, 7.203, 11.319], [9.82, 4.362, 15.26], [5.381, 5.505, 9.459], [4.247, 9.975, 9.294], [3.292, 0.584, 9.992], [6.395, 3.089, 11.325], [0.028, 6.51, 5.39], [9.71, 10.454, 12.432], [10.154, 7.907, 7.544], [0.23, 7.026, 10.972], [5.563, 3.87, 5.117], [4.366, 4.037, 7.416], [3.229, 2.877, 13.649], [4.326, 9.26, 6.17], [7.028, 4.199, 5.819], [10.014, 5.092, 8.941], [10.104, 7.792, 12.191], [3.38, 8.829, 8.535], [7.637, 2.713, 6.027], [5.158, 9.3, 10.387], [7.151, 2.217, 12.408], [1.472, 2.885, 6.088], [3.952, 6.081, 11.579], [7.394, 9.646, 11.618], [6.024, 8.774, 11.64], [0.607, 7.782, 6.221], [2.638, 5.871, 12.497], [0.201, 0.11, 6.342], [8.824, 10.162, 11.1], [6.146, 4.622, 11.792], [0.178, 0.512, 15.131], [8.377, 5.103, 15.639], [5.192, 8.973, 12.981], [1.792, 2.91, 7.679], [9.182, 0.542, 6.03], [5.458, 5.875, 11.048], [8.453, 2.205, 9.378], [9.522, 5.233, 7.44], [7.369, 3.228, 9.948], [2.247, 2.93, 10.237], [10.381, 8.952, 8.776], [7.81, 1.194, 6.527], [5.103, 0.162, 6.563], [3.623, 8.076, 7.11], [1.138, 5.014, 8.969], [8.954, 1.207, 10.499], [5.194, 0.178, 8.171], [0.514, 9.245, 5.506], [6.644, 5.122, 7.114], [0.252, 3.848, 5.614], [9.777, 5.136, 5.853], [3.45, 1.955, 10.839], [9.7, 3.527, 13.902], [8.309, 4.967, 5.131], [0.181, 9.758, 20.192], [5.395, 8.475, 22.058], [5.397, 5.756, 21.874], [1.899, 7.01, 23.456], [1.898, 5.757, 21.874], [7.353, 1.572, 19.467], [8.87, 5.639, 19.765], [5.393, 1.755, 23.447], [7.105, 9.727, 20.234], [3.644, 0.462, 23.812], [3.587, 10.17, 20.104], [7.144, 9.593, 22.344], [0.146, 4.348, 22.362], [1.893, 3.23, 22.065], [3.984, 8.426, 14.481], [7.142, 2.902, 23.881], [8.892, 1.755, 23.45], [8.895, 3.233, 22.069], [4.998, 2.421, 19.127], [3.661, 3.421, 17.841], [9.652, 1.289, 17.823], [7.144, 8.157, 23.878], [1.889, 0.506, 21.861], [8.899, 5.761, 21.88], [8.892, 0.508, 21.861], [1.897, 8.477, 22.058], [4.934, 7.511, 18.824], [0.143, 2.902, 23.883], [5.394, 0.504, 21.86], [5.557, 4.82, 18.136], [3.645, 4.345, 22.354], [1.682, 0.587, 19.699], [0.191, 4.602, 20.205], [5.456, 5.887, 19.809], [3.647, 8.158, 23.876], [1.787, 5.84, 19.607], [6.907, 3.242, 18.487], [0.148, 3.124, 18.376], [7.301, 6.975, 19.802], [3.601, 4.933, 20.109], [5.396, 7.009, 23.457], [2.063, 2.367, 18.748], [2.201, 2.283, 14.721], [3.794, 1.798, 16.732], [7.142, 0.46, 23.817], [3.649, 5.713, 23.829], [4.915, 6.736, 14.962], [2.28, 7.659, 19.236], [10.479, 1.796, 20.028], [3.646, 9.593, 22.34], [8.552, 9.495, 18.023], [3.977, 4.478, 16.181], [7.146, 5.714, 23.834], [9.586, 8.653, 15.494], [8.896, 8.48, 22.066], [10.064, 6.622, 18.568], [9.015, 0.362, 19.627], [5.396, 3.229, 22.062], [0.153, 5.714, 23.837], [1.892, 1.755, 23.448], [2.035, 10.285, 17.773], [5.488, 0.579, 19.741], [9.175, 0.01, 16.298], [6.549, 3.004, 16.587], [0.147, 9.595, 22.342], [0.141, 0.46, 23.817], [8.898, 7.012, 23.462], [3.423, 8.759, 18.083], [7.145, 4.347, 22.359], [5.394, 9.911, 18.109], [3.643, 2.903, 23.878], [0.15, 8.158, 23.876], [10.404, 3.402, 16.439], [2.343, 0.562, 15.716], [4.777, 2.75, 14.029], [5.58, 1.474, 15.461], [1.915, 4.798, 17.91], [2.513, 5.828, 15.647], [2.508, 6.995, 13.658], [9.312, 6.86, 16.545], [2.218, 9.585, 14.26], [7.189, 7.117, 16.963], [6.092, 5.334, 15.988], [2.741, 4.448, 13.318], [0.252, 9.08, 13.764], [7.03, 4.497, 20.273], [6.844, 8.419, 18.428], [2.957, 7.797, 16.426], [4.313, 10.14, 15.523], [0.331, 5.693, 15.35], [8.854, 1.717, 13.52], [8.77, 4.08, 18.482], [7.766, 0.797, 15.163]]}, "structure_after_r2SCAN": {"cell_angstrom": [10.5, 10.5, 29.0], "elements": "Si O O Si O O O O O O O O O O Si O O O O Si O Si O Si O O O Si O O Si O Si Si O O O O O Si O O Si Si Si Si Si O O O O O O Si Si O O O Si Si Si Si O O O O O O Si Si O O O O O Hf O O Hf Hf O O O Hf Hf O Hf O Hf O O Hf O O O O O O O O O O Hf Hf O Hf O Hf Hf Hf O O Hf O O O O O O O O Hf O O O O O O Hf O O Hf O Hf Hf O Hf O Hf Hf Hf O O O O Zr O Lu O Lu O Lu O O Lu O Lu O Zr O O O Lu O O", "tags": "011000001100101101111111010100100110011011101011111001101100001100000110122221121212221222111222221221211121111121112211121121211222111122212122111111111111111111111", "positions_angstrom": [[5.218, 5.362, 7.882], [1.332, 5.968, 11.423], [9.934, 3.296, 9.186], [4.324, 3.213, 5.993], [1.137, 1.319, 5.809], [6.629, 0.207, 6.011], [0.399, 10.289, 7.963], [4.559, 6.758, 7.323], [4.951, 2.513, 10.663], [2.993, 1.86, 12.322], [2.836, 3.386, 5.351], [2.194, 7.564, 6.539], [0.803, 8.096, 9.826], [7.838, 1.337, 8.129], [1.316, 3.433, 9.08], [9.559, 6.077, 10.08], [4.456, 1.588, 6.122], [9.11, 9.316, 9.7], [6.295, 7.188, 11.317], [9.585, 4.362, 15.189], [5.354, 5.502, 9.458], [4.239, 9.98, 9.291], [3.268, 0.589, 9.959], [6.371, 3.076, 11.294], [0.028, 6.51, 5.39], [9.675, 10.413, 12.412], [10.154, 7.907, 7.544], [0.188, 7.018, 10.946], [5.563, 3.87, 5.117], [4.366, 4.037, 7.416], [3.115, 2.879, 13.62], [4.326, 9.26, 6.17], [7.028, 4.199, 5.819], [10.002, 5.079, 8.938], [10.01, 7.757, 12.15], [3.38, 8.829, 8.535], [7.637, 2.713, 6.027], [5.142, 9.302, 10.385], [7.108, 2.175, 12.359], [1.472, 2.885, 6.088], [3.912, 6.085, 11.584], [7.363, 9.613, 11.606], [5.982, 8.755, 11.644], [0.607, 7.782, 6.221], [2.57, 5.862, 12.464], [0.201, 0.11, 6.342], [8.789, 10.135, 11.084], [6.107, 4.602, 11.775], [-0.036, 0.471, 15.093], [8.135, 5.09, 15.535], [5.131, 8.942, 12.975], [1.792, 2.91, 7.679], [9.182, 0.542, 6.03], [5.417, 5.865, 11.053], [8.443, 2.198, 9.386], [9.522, 5.233, 7.44], [7.363, 3.235, 9.93], [2.262, 2.955, 10.219], [10.381, 8.952, 8.776], [7.81, 1.194, 6.527], [5.103, 0.162, 6.563], [3.623, 8.076, 7.11], [1.126, 5.017, 8.944], [8.938, 1.182, 10.485], [5.194, 0.178, 8.171], [0.514, 9.245, 5.506], [6.644, 5.122, 7.114], [0.252, 3.848, 5.614], [9.777, 5.136, 5.853], [3.443, 1.954, 10.811], [9.545, 3.557, 13.807], [8.309, 4.967, 5.131], [-0.169, 9.72, 20.121], [5.025, 8.439, 22.001], [5.026, 5.72, 21.816], [1.528, 6.974, 23.398], [1.527, 5.721, 21.816], [7.016, 1.524, 19.416], [8.527, 5.612, 19.717], [5.023, 1.719, 23.39], [6.747, 9.68, 20.175], [3.273, 0.426, 23.754], [3.231, 10.131, 20.04], [6.774, 9.557, 22.287], [-0.225, 4.312, 22.304], [1.522, 3.194, 22.008], [3.83, 8.432, 14.434], [6.771, 2.866, 23.824], [8.522, 1.719, 23.392], [8.524, 3.197, 22.011], [4.668, 2.39, 19.087], [3.34, 3.405, 17.801], [9.397, 1.228, 17.782], [6.774, 8.121, 23.82], [1.518, 0.471, 21.803], [8.529, 5.725, 21.822], [8.521, 0.472, 21.803], [1.527, 8.441, 22.0], [4.617, 7.474, 18.772], [-0.228, 2.866, 23.826], [5.023, 0.468, 21.802], [5.234, 4.781, 18.092], [3.274, 4.309, 22.297], [1.327, 0.554, 19.624], [-0.163, 4.555, 20.156], [5.103, 5.844, 19.758], [3.276, 8.123, 23.819], [1.418, 5.816, 19.55], [6.58, 3.21, 18.478], [-0.192, 3.083, 18.322], [6.955, 6.935, 19.768], [3.247, 4.888, 20.046], [5.025, 6.973, 23.399], [1.722, 2.329, 18.656], [2.023, 2.256, 14.612], [3.557, 1.789, 16.681], [6.771, 0.424, 23.759], [3.278, 5.678, 23.771], [4.721, 6.745, 14.955], [1.961, 7.625, 19.19], [10.135, 1.77, 19.988], [3.276, 9.557, 22.283], [8.21, 9.472, 17.959], [3.688, 4.471, 16.149], [6.776, 5.678, 23.777], [9.349, 8.595, 15.459], [8.526, 8.444, 22.009], [9.787, 6.583, 18.568], [8.675, 0.323, 19.574], [5.025, 3.193, 22.005], [-0.217, 5.678, 23.78], [1.521, 1.719, 23.391], [1.748, 10.265, 17.695], [5.145, 0.545, 19.688], [8.95, -0.05, 16.258], [6.311, 2.982, 16.57], [-0.224, 9.559, 22.285], [-0.23, 0.424, 23.76], [8.528, 6.976, 23.405], [3.113, 8.736, 18.071], [6.774, 4.311, 22.302], [5.066, 9.879, 18.062], [3.272, 2.867, 23.82], [-0.22, 8.122, 23.818], [10.098, 3.37, 16.377], [2.151, 0.56, 15.659], [4.654, 2.806, 14.05], [5.402, 1.445, 15.434], [1.609, 4.8, 17.849], [2.258, 5.859, 15.646], [2.364, 6.986, 13.616], [9.04, 6.828, 16.531], [2.068, 9.592, 14.185], [6.93, 7.023, 16.977], [5.848, 5.276, 15.936], [2.628, 4.425, 13.238], [0.112, 8.99, 13.777], [6.685, 4.463, 20.225], [6.517, 8.377, 18.393], [2.726, 7.836, 16.361], [4.135, 10.151, 15.456], [0.088, 5.695, 15.322], [8.802, 1.671, 13.534], [8.437, 4.071, 18.42], [7.588, 0.773, 15.114]]}, "run_times": ["melt and quench of 2 cells with the learned potential PET-MAD, 64 runs (165 atoms): 2,137 to 4,841 s each on 4 vCPUs (AMD EPYC, Intel Xeon).", "r²SCAN relaxation, 127 runs (165 atoms): 140 to 736 s each on 16 vCPUs (AMD EPYC, Intel Xeon).", "HSE06 single point, 4 runs (165 atoms): 404 to 910 s each on 16 vCPUs (AMD EPYC, Intel Xeon)."]}